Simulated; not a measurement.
{"formula": "Sr2MnAsO6", "space_group": "I4/m", "property": "refractive index and optical absorption", "method": {"name": "r²SCAN+U by independent particles, moved to HSE06's gap, without excitons, local fields, phonons or spin–orbit coupling", "program": "dft", "known_error": "We have no test on magnets, and in our tests on 54 other crystals with direct gaps over 1.2 eV, it missed the refractive index measured below the gap by 3% on average."}, "notes": ["In a magnet one shift for all transitions is crude, and those within an ion's own shell, which colour many such crystals, are missing.", "The onsets share the error of HSE06's gap. In our tests on 44 magnetic insulators of 3d metals, HSE06 missed the measured gap, mostly an edge of absorption, by 0.7 eV on average, and was usually too wide.", "Coordinates of k are in the reciprocal axes of the conventional cell.", "The remaining notes are on the crystal's structure and ground state.", "In our tests on oxides, the gap in r²SCAN with a U missed measured ones by 0.5 eV on average, and was about as often too wide as too narrow.", "r²SCAN+U can choose the wrong magnetic order, or give one to a crystal that really has none."], "values": {"refractive_index_at_long_wavelengths": 2.16, "electronic_permittivity": 4.67, "refractive_index_at_589_nm": 2.33, "refractive_index_at_589_nm_by_polarisation": {"across c": 2.32, "along c": 2.36}, "birefringence_at_long_wavelengths": 0.056, "birefringence_at_589_nm": 0.043, "abbe_number": null, "onset_of_direct_absorption_at_1_per_μm_eV": 2.57, "onset_above_band_gap_eV": 0.78, "onset_of_direct_absorption_at_10_per_μm_eV": 2.59, "direct_absorption_at_589_nm_per_μm": 0, "efficiency_of_an_ideal_solar_cell_0.5_μm_thick_by_direct_absorption_percent": 7.2}, "structure": {"cell": {"a": 5.341, "c": 8.052}, "sites": [["Sr", "4d", 0, 0.5, 0.25], ["Mn", "2a", 0, 0, 0], ["As", "2b", 0, 0, 0.5], ["O", "4e", 0, 0, 0.2766], ["O", "8h", 0.2251, 0.2824, 0]], "relaxed_in": "r²SCAN+U (U = 1.7 eV on Mn)", "starting_structure": "a calculated one from the Alexandria database"}, "ground_state": {"method": "r²SCAN+U", "program": "dft", "energy_above_hull_meV_per_atom": 99, "magnetic_order": "ferromagnetic"}, "notes_on_the_results": {"notes": ["Every transition is moved up by 1.27 eV, which makes the least direct gap 2.57 eV, as in HSE06. The band gap in HSE06 is 1.79 eV, and without phonons nothing is absorbed between the two.", "The transition across r²SCAN+U's least direct gap, at a point near k = (0.47, 0.43, 0.5), is allowed: its Kane energy 2|p|²/m is 1.05 eV, as a mean over polarisations (0.00 across c and 3.1 along c).", "Some polarisation reaches 1 per μm at 2.57 eV, and at 2.81 eV all of them do, a spread of 0.23 eV. By axis, it is first reached at 2.81 eV across c and 2.57 eV along c.", "Up to 10 eV, the mean ε₂, smoothed by 0.1 eV, has peaks of 3.3 at 3.1 eV, 2.5 at 3.6 eV, 2.6 at 4.0 eV and 4.3 at 6.0 eV.", "The mean index rises by 0.5001 from 656 to 486 nm, for an Abbe number of 2.7, which doesn't count, since the crystal absorbs at or near those wavelengths.", "Sunlight (AM1.5G) offers 19.9 mA/cm² above the band gap of 1.79 eV, of which a film 500 nm thick on a mirror, with no reflection at its front, absorbs 5.4 by direct transitions. With only the radiative loss of a perfect absorber with that gap, a film's efficiency would be 7.2%. With so indirect a gap a real film also absorbs with a phonon's help, as silicon does, and could be far more efficient.", "The remaining notes are on the crystal's structure and ground state.", "The gap depends on the magnetic order: on the k-points of the final runs in r²SCAN+U, an order with opposed spins at +11.3 meV per Mn has a gap about 0.5 eV wider than the given order's."]}, "run_times": {"this_property": ["HSE06 single point with band energies (10 atoms, 4×4×4 k-mesh, bands at 1 k-point, spin-polarised): 20 s on 16 vCPUs (AMD EPYC).", "r²SCAN+U single point with independent-particle optics (10 atoms, 8×8×8 k-mesh, 88 bands, k·p interpolation between the k-points, spin-polarised): 32 s on 16 vCPUs (AMD EPYC).", "r²SCAN+U single point with independent-particle optics (10 atoms, 8×8×8 k-mesh, 1 k-point for the optics, 29 empty bands, spin-polarised): 23 s on 16 vCPUs (AMD EPYC).", "Together these used 20 vCPU-minutes."]}}